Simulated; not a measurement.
{"formula": "BiBO3", "space_group": "R3m", "property": "spin–orbit splittings at the band edges", "method": {"name": "r²SCAN with spin–orbit coupling", "program": "dft", "known_error": "In our tests on 11 semiconductors with no atom heavier than tellurium, r²SCAN's split-off energies were typically 5% under the measured ones (in Carrier and Wei, arXiv:cond-mat/0403409), while its gaps are usually too narrow, and its spin splittings have had only one test against measurement (Sakano et al., arXiv:1205.3005)."}, "notes": ["The bands, and so the gap, were made self-consistent with spin–orbit coupling, with no atom moved.", "Coordinates of k are in the reciprocal axes of the conventional cell.", "The remaining notes are on the crystal's structure and ground state.", "With spin–orbit coupling a gap in r²SCAN is usually too narrow, so it needn't be nearer the real one than the gap without."], "caution": "The crystal's structure or ground state is in some doubt; see the notes after the results.", "values": {"r²SCAN_gap_without_the_coupling_eV": 3.48, "r²SCAN_gap_with_the_coupling_eV": 3.12, "valence_top_at": "zone-boundary point k = (0, 0, 1.5)", "conduction_bottom_at": "near k = (0.49, 0.02, 0.5)", "valence_spin_splitting_meV": 0, "valence_spin_splitting_coefficient_α_eV_Å": "under 0.05", "conduction_spin_splitting_meV": 25, "conduction_spin_splitting_coefficient_α_eV_Å": 0.53}, "structure": {"cell": {"a": 5.162, "c": 8.04}, "sites": [["Bi", "3a", 0, 0, 0], ["B", "3a", 0, 0, 0.4967], ["O", "9b", 0.1532, 0.8468, 0.4836]], "relaxed_in": "r²SCAN", "starting_structure": "a calculated one from the Open Quantum Materials Database"}, "ground_state": {"method": "r²SCAN", "program": "dft", "energy_above_hull_meV_per_atom": 44, "magnetic_order": "none"}, "notes_on_the_results": {"notes": ["Without the coupling, neither edge is a threefold level that lies clear of the other bands, so no split-off energy is given.", "Spins at the valence edge: the band's two branches lie within 1 meV of each other. Near the zone-boundary point k = (0, 0, 1.5) they have no splitting that is linear in k, or one with a coefficient under 0.05 eV Å. The fit gives about 0.007, which is too small to be resolved here.", "Spins at the conduction edge: the band's two branches lie 25 meV apart. The edge lies 0.024 Å⁻¹ from the zone-boundary point k = (0.5, 0, 0.5), where time reversal makes them meet, and 7.5 meV lower than the band there. Near that point they part by 2αk, with a linear coefficient α of 0.53 eV Å along [0 1 0], 0.38 roughly along [2 1 0], and next to nothing at right angles to both. The spins mix Rashba's pattern with Dresselhaus's. Their component along any one axis makes up at most 66% of their squared length, with each direction of k weighted by its splitting squared. The points that are equivalent to it, or nearly, have other axes, and over them all the share is 56%. Rashba's pattern makes up 43% of the spins' squared length, with the same weights.", "The remaining notes are on the crystal's structure and ground state.", "Another structure of this formula, a measured one (COD 7209481) in space group P2_1/c, lies 43 meV per atom below the crystal.", "Without spin–orbit coupling, a wide gap in r²SCAN of an oxide of Bi is typically within about 10% of the measured edge of absorption."]}, "run_times": {"this_property": ["r²SCAN+SOC single point with band energies (5 atoms, 175 k-points, with a search for the band edges over many further k-points): 24 s on 4 vCPUs (Intel Xeon)."]}}